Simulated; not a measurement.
{"formula": "Na2[B(OH)4]Cl", "space_group": "P4/nmm", "property": "band gap", "method": {"name": "HSE06, without phonons or spin–orbit coupling, but for the values that name the coupling", "program": "dft"}, "values": {"band_gap_eV": 6.7, "gap_type": "direct", "valence_top_at": "Γ", "conduction_bottom_at": "Γ", "least_direct_gap_eV": 6.7, "band_gap_with_spin_orbit_eV": 6.7}, "structure": {"origin_choice": 2, "cell": {"a": 7.222, "c": 4.799}, "sites": [["Na", "4d", 0, 0, 0], ["H", "8i", 0.25, 0.0195, 0.4348], ["B", "2b", 0.75, 0.25, 0.5], ["O", "8i", 0.25, 0.5871, 0.3125], ["Cl", "2c", 0.25, 0.25, 0.7627]], "relaxed_in": "r²SCAN", "starting_structure": "a measured one from the Crystallography Open Database"}, "ground_state": {"method": "r²SCAN", "program": "dft", "energy_above_hull_meV_per_atom": 0, "band_gap_eV": 5.53, "magnetic_order": "none"}, "notes_on_the_results": {"notes": ["Spin–orbit coupling doesn't change the gap in r²SCAN on this structure, and so is taken not to change HSE06's."], "on_the_method": {"known_error": "In our tests on 19 crystals other than halides to which it gave over 6 eV, HSE06 missed the measured gap, mostly an edge of absorption, by 0.65 eV on average, and was usually too narrow."}}, "run_times": {"this_property": ["HSE06 single point with band energies (24 atoms, 36 k-points, bands at 4 k-points): 21 s on 16 vCPUs (AMD EPYC).", "r²SCAN+SOC single point with band energies (24 atoms, 48 k-points, with a search for the band edges over many further k-points): 12 s on 16 vCPUs (AMD EPYC).", "Together these used 8.8 vCPU-minutes.", "Of these, the runs added for a study of the band edges with spin–orbit coupling (methods run: r²SCAN+SOC) used 3.2 vCPU-minutes.", "A calculation may also rest on runs that weren't added for it."]}}